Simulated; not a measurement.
{"formula": "CaLa2B10O19", "space_group": "C2", "property": "lattice thermal conductivity", "of": {"temperature_K": 300}, "method": {"name": "the phonons' Boltzmann equation with three-phonon, four-phonon and isotope scattering, and wave-like tunnelling between branches, on forces from r²SCAN", "program": "The DFT code, phono3py 4.13 and FourPhonon 1.3, with our own scripts for the force constants", "known_error": "In our test of r²SCAN near 300 K on 44 crystals that are bonded in three dimensions, it lay typically 13% above single crystals' measured values and 50% above polycrystals', and one in ten was off by a factor of 2."}, "notes": ["The conductivity is a mean over directions, for the perfect lattice as it is at 0 K, whether or not that survives to this temperature.", "The force constants were fitted to the forces in 142 randomly displaced supercells, with Born charges found by perturbation theory with r²SCAN.", "The strongest bonds set the cubic forces' share, which says little of a loosely held atom.", "The carriers' medians are weighted by the heat that each mode carries, and that of the free path needn't be the product of the other two. These medians follow whichever modes still carry the heat, so more scattering can raise them.", "Branches are counted from the lowest at each wavevector.", "The phonons' mesh has 150 wavevectors, and a listed mode's share of the heat is that of all its equivalent wavevectors together. The modes nearest Γ also stand for the longer waves that the mesh misses, so their shares, and those of the lowest frequencies, depend on the mesh.", "Tunnelling between branches is in the conductivity, and is left out of the shares of the heat and of the medians.", "The grains' walls are taken to scatter every phonon.", "Wavevectors q are in the reciprocal axes of the conventional cell.", "The remaining notes are on the crystal's structure and ground state.", "The gap in r²SCAN is typically 20 to 30% too narrow, by our tests."], "caution": "Some of these results are doubtful; see the notes after them.", "values": {"conductivity_W_per_m_K": 4.8, "conductivity_by_axis_W_per_m_K": null, "principal_conductivities_W_per_m_K": null, "isotopically_pure_conductivity_W_per_m_K": 4.8, "conductivity_in_100_nm_grains_W_per_m_K": 3.2, "frequency_below_which_heat_is_carried_in_100_nm_grains_cm-1": {"50%": 78, "90%": 349}, "percent_of_heat_by_the_lowest_three_branches_in_100_nm_grains": 62, "lattice_thermal_diffusivity_mm2_per_s": 2.2, "isochoric_heat_capacity_MJ_per_m3_K": 2.15, "heat_carriers": {"median_free_path_nm": 44, "median_speed_km_per_s": 3.5, "median_lifetime_ps": 9.8, "percent_of_heat_capacity_that_carries_half_the_heat": 0.67}, "frequency_below_which_heat_is_carried_cm-1": {"50%": 70, "90%": 247}, "percent_of_heat_by_frequency_cm-1": {"0 to 50": 26, "50 to 100": 50, "100 to 150": 8, "150 to 200": 4, "200 to 250": 2, "250 to 300": 2, "300 to 350": 1, "350 to 400": 1, "400 to 450": 0, "450 to 500": 1, "over 500": 5}, "percent_of_heat_by_branch": {"1": 29, "2": 29, "3": 15, "4": 3, "5": 4, "6": 1, "7 to 96": 18}, "modes_that_carry_the_most_heat": [{"branch": 2, "at": "q = (0, 0, 1/5)", "equivalent_wavevectors": 2, "frequency_cm-1": 28, "speed_km_per_s": 3.7, "lifetime_ps": 100, "percent_of_heat": 7.0}, {"branch": 1, "at": "q = (1/3, 0, 0)", "equivalent_wavevectors": 2, "frequency_cm-1": 39, "speed_km_per_s": 3.8, "lifetime_ps": 39, "percent_of_heat": 4.4}, {"branch": 2, "at": "q = (0, 1/5, 0)", "equivalent_wavevectors": 2, "frequency_cm-1": 46, "speed_km_per_s": 4.3, "lifetime_ps": 25, "percent_of_heat": 3.8}, {"branch": 1, "at": "q = (0, 1/5, 1/5)", "equivalent_wavevectors": 4, "frequency_cm-1": 52, "speed_km_per_s": 3.8, "lifetime_ps": 19, "percent_of_heat": 3.5}, {"branch": 3, "at": "q = (0, 1/5, 0)", "equivalent_wavevectors": 2, "frequency_cm-1": 76, "speed_km_per_s": 5.5, "lifetime_ps": 14, "percent_of_heat": 3.3}, {"branch": 2, "at": "q = (1/3, 0, 0)", "equivalent_wavevectors": 2, "frequency_cm-1": 46, "speed_km_per_s": 4.0, "lifetime_ps": 25, "percent_of_heat": 3.3}, {"branch": 2, "at": "q = (0, 1/5, 1/5)", "equivalent_wavevectors": 4, "frequency_cm-1": 58, "speed_km_per_s": 4.5, "lifetime_ps": 10, "percent_of_heat": 2.6}, {"branch": 1, "at": "q = (1/3, 1/5, 0)", "equivalent_wavevectors": 4, "frequency_cm-1": 47, "speed_km_per_s": 3.3, "lifetime_ps": 19, "percent_of_heat": 2.6}], "heat_capacity_weighted_anharmonic_linewidth_percent_of_frequency": 1.1, "cubic_forces_at_classical_thermal_displacements_percent_of_harmonic": 11, "four_phonon_percent_of_heat_carrying_phonons_scattering": 8, "tunnelling_percent_of_conductivity": 8}, "structure": {"cell": {"a": 11.046, "b": 6.572, "c": 9.118, "beta": 91.44}, "sites": [["Ca", "2a", 0, -0.0035, 0], ["La", "4c", 0.1625, 0.184, 0.6417], ["B", "4c", 0.0384, 0.5083, 0.3383], ["B", "4c", 0.0663, 0.877, 0.3735], ["B", "4c", 0.1151, 0.7452, 0.7706], ["B", "4c", 0.1726, 0.1973, 0.2916], ["B", "4c", 0.2325, 0.2059, 0.0285], ["O", "2b", 0, 0.9503, 0.5], ["O", "4c", 0.0164, 0.8937, 0.7539], ["O", "4c", 0.0708, 0.3088, 0.366], ["O", "4c", 0.0728, 0.5389, 0.7231], ["O", "4c", 0.1104, 0.6629, 0.3872], ["O", "4c", 0.1451, 0.1838, 0.1354], ["O", "4c", 0.1488, 0.7398, 0.9273], ["O", "4c", 0.1772, 0.997, 0.363], ["O", "4c", 0.1943, 0.1853, 0.8886], ["O", "4c", 0.2164, 0.8092, 0.6809]], "relaxed_in": "r²SCAN", "starting_structure": "a measured one from the Crystallography Open Database"}, "ground_state": {"method": "r²SCAN", "program": "dft", "energy_above_hull_meV_per_atom": 0, "magnetic_order": "none"}, "notes_on_the_results": {"notes": ["The direction of the lowest principal value lies 20° from c.", "The values by direction aren't settled, since the mesh of phonons is too coarse for them.", "The conductivity would be 9% higher without four-phonon scattering, and unchanged in the relaxation-time approximation.", "Our own correction for the longest sound waves, which phono3py's mesh samples poorly, gives 19% of the conductivity.", "Tunnelling isn't calculated again for the mean values without four-phonon scattering, with one isotope of each element and in grains, but is held at 0.37 W/(m K).", "By the fitted force constants, the lowest optical mode at Γ is 76 cm⁻¹, moving the atoms mostly along b, with 48% of its kinetic energy on La, 39% on O and 10% on B; and the lowest mode of the waves that double the cell, at q = (0, 0, 1/2), is 36 cm⁻¹, moving the atoms mostly along b, with 48% of its kinetic energy on La, 38% on O and 12% on B. Under 40 cm⁻¹ the fit can be off by tens of cm⁻¹, and can hide a weak instability.", "A separate calculation of its harmonic spectrum, by frozen waves, found no imaginary mode at its own wavevectors."]}, "run_times": {"this_property": ["Drawing of randomly displaced supercells: 9 s on 4 vCPUs (AMD EPYC).", "r²SCAN single point, 146 runs: from 9 s (96 atoms, 4 k-points) to 42 s (160 atoms, 4 k-points) on 16 vCPUs (AMD EPYC), summing to 47 min.", "r²SCAN DFPT permittivity and Born charges with their ground state (32 atoms, 36 k-points, further k-points of its own for the field's response): 19 s on 16 vCPUs (AMD EPYC).", "phono3py and FourPhonon, phonon Boltzmann transport with three-phonon scattering and randomly sampled four-phonon processes, after a fit of force constants to given forces (32 atoms, 150 three-phonon q-points): 24 min on 32 vCPUs (AMD EPYC).", "Together these used 25 vCPU-hours."]}}